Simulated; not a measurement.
{"formula": "BaGeSiS4", "space_group": "P2_1/m", "property": "point defect", "of": {"defect": "As on Ge's site"}, "method": {"name": "HSE06 supercell at one k-point, with the atoms held where r²SCAN+rVV10 left them after a search in PBEsol, and corrected for its size", "program": "VASP 6.6.1, with our DFT code for the band gap and the permittivities, and pydefect 0.10.1 for the correction", "known_error": "Twenty donors' levels were 0.13 eV from measured ones on average, but the eight deeper than 0.1 eV were 0.3 off and the worst 1.2."}, "notes": ["Only the nearest neighbours are listed, so longer bonds may be left out.", "The remaining notes are on the crystal's structure and ground state.", "The gap in r²SCAN+rVV10 is typically 20 to 30% too narrow, by our tests."], "caution": "Some of these results are doubtful; see the notes after them.", "values": {"host_band_gap_eV": 3.4, "stable_charges": [1, -1], "further_charges_may_be_stable": true, "transition_levels": [{"charges": "+1/-1", "above_valence_band_eV": 2.01, "below_conduction_band_eV": 1.39}]}, "structure": {"cell": {"a": 7.4, "b": 6.544, "c": 7.726, "beta": 108.05}, "sites": [["Ba", "2e", 0.0119, 0.25, 0.2468], ["Ge", "2e", 0.4877, 0.25, 0.2361], ["Si", "2e", 0.3089, 0.25, 0.7722], ["S", "2e", 0.0718, 0.25, 0.8645], ["S", "2e", 0.585, 0.25, 0.9694], ["S", "4f", 0.2857, 0.5049, 0.5933]], "relaxed_in": "r²SCAN+rVV10", "starting_structure": "a calculated one from the Alexandria database"}, "ground_state": {"method": "r²SCAN+rVV10", "program": "our DFT code", "energy_above_hull_meV_per_atom": 30, "magnetic_order": "none"}, "notes_on_the_results": {"notes": ["Charges from +1 to −1 were calculated, in a supercell of 56 atoms whose images lie 11.0 Å apart. There, at one k-point, VASP relaxed nine defect structures with PBEsol, and then, with r²SCAN+rVV10, the best at each charge that the defect held. A relaxation stops, often at its first step in the second functional, once it is predicted to gain under 4 meV more in the first or 8 meV in the second, and that gain is counted. One that runs out of steps may have up to 50 meV left. The size correction (after Kumagai and Oba) uses a static permittivity of 7.6 to 13.4 by axis.", "VASP then ran HSE06 on three of the defect's structures and on the perfect cell, with the atoms held. Those are the states that were stable in r²SCAN or might become so, and the hybrid hasn't tested any other charge. The valence-band top is the perfect cell's highest level, moved by r²SCAN's step from its k-point to the true top, and the gap of 3.4 eV is HSE06's by our DFT code.", "As the Fermi level rises through the gap, the defect's charge goes from +1 to −1. (+1/−1) lies 2.01 eV above the valence-band top and 1.39 eV below the conduction-band bottom. It takes more than one electron at once, but there the charge 0 lies 0.03 eV higher, so near that a negative U isn't shown.", "Counting from the valence-band top, the study from r²SCAN+rVV10's energies, in the same gap, has (+1/−1) at 1.95 eV.", "At a charge of +1, it has 3 S at 2.28 Å, where Ge had 3 S at 2.39 Å. At a charge of −1, it has 2 S at 2.31 Å, where Ge had 3 S at 2.39 Å, and one S atom has moved 1.1 Å away from the defect's site.", "HSE06 often makes so wide a gap too narrow, by a few tenths of an eV or, in the widest, by over 2 eV, so levels may lie further from one edge or both than is given, and one just inside the true gap may be missed."]}, "run_times": {"this_property": ["Our DFT code, r²SCAN single point (14 atoms, 24 k-points): 8 s on 4 vCPUs (Intel Xeon).", "Our DFT code, r²SCAN single point (14 atoms, 120 k-points): 7 s on 16 vCPUs (Intel Xeon).", "Our DFT code, r²SCAN single point with band energies, 2 runs (14 atoms, 24 k-points): 7 s (bands at 40 k-points) and 20 s (bands at 85 k-points) on 16 vCPUs (Intel Xeon).", "Our DFT code, r²SCAN single point with band energies, 3 runs (14 atoms): from 15 s (24 k-points, bands at 20 k-points) to 22 s (24 k-points, bands at 36 k-points) on 4 vCPUs (Intel Xeon), summing to 54 s.", "Our DFT code, HSE06 single point with band energies (14 atoms, 24 k-points, bands at 4 k-points): 6.1 min on 16 vCPUs (Intel Xeon).", "Our DFT code, r²SCAN DFPT Γ-point phonons, permittivity and Born charges with their ground state (14 atoms, 40 k-points, 144-point k-mesh for the field's response in a reduced basis): 6.1 min on 16 vCPUs (Intel Xeon).", "pydefect, finite-size charge corrections, 10 runs: 2 to 3 s each on 4 vCPUs (Intel Xeon), summing to 21 s.", "Its runs, timed or not, include those on the perfect crystal, and the semilocal search for the defect's structures."]}}